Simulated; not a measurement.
{"formula": "BaY2S4", "space_group": "Pnma", "property": "core-level shift in X-ray photoemission", "of": {"line": "S 2p", "reference": "2H-TaS₂, in space group 194"}, "method": {"name": "r²SCAN without spin–orbit coupling, with a core electron taken out of one atom in a supercell of 84 atoms, and the valence electrons relaxed (ΔSCF). Our own script subtracts the reference crystal's result", "program": "VASP 6.6.1, with our DFT code and pydefect 0.10.1 for a charged supercell's images", "known_error": "In our tests on 31 lines of mostly covalent crystals with a gap and no oxygen or halogen, it missed the measured shifts by 0.3 eV on average, usually too high, and by about 0.9 in diamond, AlN and ZnS, while in ionic oxides most shifts were about 1 eV too high."}, "notes": ["The hole leaves the supercell charged. The screening part includes a correction of +0.29 eV for its periodic images, with the electrons' permittivity of 5.3 to 5.6 that our DFT code gives in r²SCAN.", "Counted from the valence band's top, as the known error's measurements of such crystals are too, a shift tells as much of that top as of the atom's charge. Counted from the Fermi level, as most spectra are, the line would lie higher by up to that top's real distance from the conduction band. The top is r²SCAN's, whose error differs between kinds of state, so a small shift between two crystals with unlike tops may be the functional's.", "The sites of S are numbered as the structure lists them, and a value without a site is the mean over its atoms.", "A positive shift is a higher binding energy than the reference's. The initial-state part is from the level's depth in the ground state, and the screening part is positive where the hole is screened less well than in the reference. Satellites, vibrations and surfaces are left out.", "The level's depth is from the crystal's own cell, and the screening part from two runs of the supercell with the same settings, with the hole and without. There the hole's atom is a species of its own, and the others may have softer PAW files.", "The reference was calculated at its measured structure.", "The remaining notes are on the crystal's structure and ground state.", "The gap in r²SCAN+rVV10 is typically 20 to 30% too narrow, by our tests."], "values": {"binding_energy_from_the_valence_band_top_eV": 160.02, "binding_energy_shift_eV": -0.79, "initial_state_part_eV": -1.62, "screening_part_eV": 0.83, "binding_energy_from_the_valence_band_top_by_site_eV": {"S1": 160.06, "S2": 160.13, "S3": 160.01, "S4": 159.88}, "binding_energy_shift_by_site_eV": {"S1": -0.75, "S2": -0.68, "S3": -0.8, "S4": -0.93}, "initial_state_part_by_site_eV": {"S1": -1.59, "S2": -1.52, "S3": -1.63, "S4": -1.75}, "screening_part_by_site_eV": {"S1": 0.84, "S2": 0.84, "S3": 0.82, "S4": 0.82}, "counted_from": "the valence band's top", "reference_counted_from": "the Fermi level"}, "structure": {"cell": {"a": 12.217, "b": 4.031, "c": 14.492}, "sites": [["Ba", "4c", 0.2424, 0.25, 0.1618], ["Y", "4c", 0.0678, 0.25, 0.3916], ["Y", "4c", 0.0788, 0.25, 0.8984], ["S", "4c", 0.0818, 0.25, 0.5774], ["S", "4c", 0.2925, 0.25, 0.8358], ["S", "4c", 0.3748, 0.25, 0.5234], ["S", "4c", 0.478, 0.25, 0.283]], "relaxed_in": "r²SCAN+rVV10", "starting_structure": "a calculated one from the Materials Project"}, "ground_state": {"method": "r²SCAN+rVV10", "program": "our DFT code", "energy_above_hull_meV_per_atom": 0, "magnetic_order": "none"}, "run_times": {"this_property": ["Our DFT code, r²SCAN DFPT permittivity and Born charges with their ground state (28 atoms, 24 k-points, further k-points of its own for the field's response): 65 s on 16 vCPUs (AMD EPYC).", "pydefect, image-charge correction: 3 s on 4 vCPUs (AMD EPYC).", "Its runs, timed or not, include those on its reference."]}}